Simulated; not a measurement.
{"formula": "ZrRu2RhB", "space_group": "P4/mmm", "property": "optical response and colour of a metal", "method": {"name": "r²SCAN", "program": "dft", "known_error": "In our tests on 21 metals, its reflectance near 633 nm missed the measured one by 4 percentage points in the median, but by 19 to 28 in copper, TiN and AuAl₂, and in an earlier test by 38 in VN."}, "notes": ["The spectrum is that of independent particles, without local fields or spin–orbit coupling. The free electrons' damping isn't calculated, but taken as 0.1 eV. The transitions between bands are smeared by 0.1 eV, and their lifetimes, which would smooth peaks and dips, are left out.", "A reflectance is a flat surface's at normal incidence, and the colour is that of its mirror reflection in daylight. They and ε are means over polarisations. The film is free-standing and has that mean ε, and the sunlight is AM1.5G. The sphere is far smaller than the wavelength, and a value for a range is a mean over photon energy.", "The lowest plasmon is taken as the first energy at which ε₁ rises through zero with an ε₂ under 2, or under 5 if that zero is sharp. The strongest peak of energy loss can lie far higher. Over 8 eV ε₁ often grazes zero, so the plasmon can be many eV wide, and another zero could have counted. Its energy hasn't been tested against measurement."], "values": {"unscreened_plasma_energy_of_free_electrons_eV": 4.13, "least_unscreened_plasma_energy_over_polarisations_eV": 3.54, "polarisation_of_plasmon_and_onset": "across c", "lowest_plasmon_eV": 13.87, "interband_onset_eV": null, "reflectance_percent": {"450 nm": 56, "550 nm": 48, "633 nm": 47, "650 nm": 46}, "permittivity_at_633_nm": {"ε1": 17, "ε2": 17}, "interband_ε2": {"0.5 eV": 23, "0.75 eV": 25, "1 eV": 18, "1.25 eV": 14, "1.5 eV": 16, "2 eV": 17, "3 eV": 39, "5 eV": 11}, "colour_CIELAB": {"L*": 75, "a*": 2, "b*": -7, "C*": 8}, "sunlight_absorbed_by_an_opaque_piece_percent": 49, "daylight_through_a_10_nm_film_percent": 21, "width_of_hyperbolic_range_eV": 0.0, "absorption_of_a_small_sphere_in_water_um2_per_um3": {"400 to 700 nm": 5.6, "700 to 1350 nm": 4.9}, "mean_interband_ε2_from_800_to_2500_nm": 19}, "structure": {"cell": {"a": 4.123, "c": 4.059}, "sites": [["Zr", "1a", 0, 0, 0], ["Ru", "2e", 0, 0.5, 0.5], ["Rh", "1c", 0.5, 0.5, 0], ["B", "1d", 0.5, 0.5, 0.5]], "relaxed_in": "r²SCAN", "starting_structure": "a calculated one from the Alexandria database"}, "ground_state": {"method": "r²SCAN", "program": "dft", "energy_above_hull_meV_per_atom": 18, "magnetic_order": "none"}, "notes_on_the_results": {"notes": ["The free electrons' plasma energy is 4.13 eV (4.4 across c and 3.5 along c). The plasmon is given for light polarised across c, where the crystal conducts best. That polarisation's ε₁ first rises through zero at 1.06 eV, but with an ε₂ of 14 that is too damped to count as a plasmon. The lowest zero that is sharp, or has little loss, is the plasmon at 13.87 eV.", "Up to 8 eV, the mean ε₂ of the transitions between bands has local peaks of 26 at 0.6 eV and 39 at 3.0 eV. For light polarised across c, the ε₂ of the transitions between bands is already over 1 at 0.3 eV, the lowest energy that is looked at, so no onset is given. A clear window, in which it stays under 1 just above the plasmon, is looked for only where the plasmon lies under 5 eV.", "At 633 nm, depending on the polarisation, it reflects 45% across c and 49% along c, a contrast of 4 points.", "Between 0.5 and 5 eV, a small sphere of it in water absorbs with its most prominent peak at 1.08 eV, where its cross-section for each volume is 6.3 μm² per μm³ and ε is 1.3 + 13i for the polarisation that absorbs most. By 5 eV that cross-section has risen further, to 47. The sphere's plasmon needs ε₁ near −3.5 and a small ε₂.", "From 0.48 eV to 1.05 eV, ε₁ is negative for one polarisation and positive for another, and that is the widest of several such stretches. But to count as hyperbolic it has to be larger in size than ε₂ in both, and no such range is 0.05 eV wide. Within that stretch it comes nearest at 0.76 eV, where ε is −14 + 29i across c and 16 + 26i along c."]}, "run_times": {"this_property": ["r²SCAN single point with independent-particle optics (5 atoms, 864 k-points, 76 bands, k·p interpolation between the k-points): 52 s on 4 vCPUs (AMD EPYC)."]}}